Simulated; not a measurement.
{"film": "amorphous HfO₂", "guest": "Na", "charge": "+1", "method": "Plane-wave PAW DFT in our DFT code, at Γ, in fixed periodic cells with one added atom of the guest. Many starts were proposed by a learned potential, and r²SCAN found every structure here, with a cutoff of 330 eV, coarse grids and a held total spin. Energies are single points at those structures, with a free spin and the program's search for lower electronic states, in r²SCAN, r²SCAN+rVV10 and PBEsol at 570 eV, and in HSE06 and DD-PBE0 at 510 eV. (The cutoffs are smooth, and the program's warnings quote their upper ends, 10% higher.) Another method may prefer another site, spin or path than r²SCAN's. DD-PBE0 is PBE0 with 1/ε∞ of exact exchange, here 0.23. A full shell with a wide gap was tested for a magnetic state only in r²SCAN. There is no spin–orbit coupling, and no thermal or zero-point term. A cell's highest filled and lowest empty Kohn–Sham levels are given where they lie at the guest, shifted for its images, which can put them outside the gap.", "cells": "The film is modelled by 6 periodic cells, with no surface, which were chosen from 12 for a low energy and a wide gap. First the learned potential PET-MAD-S 1.6 quenched them from the melt at a median rate of about 70 K/ps, with springs to keep hot anions from pairing. r²SCAN, in an earlier build of our DFT code, then aged each by keeping whichever of over 100 local disturbances lowered it, and r²SCAN+rVV10 relaxed it to zero stress. This record uses 4 of them.", "check_against_measurements": "This film and charge haven't been checked. In the method's main check, which it missed, singly charged ions' barriers in SiO₂ and As₂Se₃ were about a quarter too low. Six looser comparisons were from 56% too low to 31% too high, and four disputed or doubtful measurements were missed by factors of 2 to 9.", "known_errors": "Cells' barriers scatter by a median 21% of their mean. A missed chain leaves a barrier too high, and a missed site too low. Searched twice as hard from another seed, 11 barriers under 2.8 eV moved by a mean of 7% (37% at worst). Higher ones are usually too high: 11 moved by a mean of 12% (39% at worst), mostly downwards. The RPA, at r²SCAN's structures, differed from 113 full shells' barriers by a mean of 4%, and VASP's r²SCAN from 14 barriers by 1%. In cells four times as large, 9 barriers at charge +1 moved by a mean of 1.4%, and 3 other saddles weren't found again. Real films have rarer and deeper traps, and other defects, than a few small cells do.", "film_alone": {"atoms_in_a_cell": {"Hf": 36, "O": 72}, "density_g_per_cm3": 9.71, "r²SCAN_permittivity_at_Γ_as_a_median_of_three_cells": {"static": 19.0, "optical": 4.43}, "gap_at_Γ_eV": {"r²SCAN": 4.46, "r²SCAN+rVV10": 4.43, "PBEsol": 3.91, "HSE06": 5.57, "DD-PBE0": 6.14}}, "definitions": "A cell's barrier is the highest top on the lowest chain of hops found that takes the guest from its lowest site to a site at least 10 Å away, and counts from the lowest site. The search, in r²SCAN, pulled the guest from the low sites in many directions, ran elastic bands between some of them, converged the saddles that mattered, and relaxed to both sides of each. The other methods were run only at the first site and r²SCAN's one or two highest tops, so they can miss their own highest. It's that atom's own barrier, with no field and no other defect. The charge is the whole cell's, and the barrier has no correction for its images. The film's strain energy is that of its atoms as they stand, with the guest taken away, over the untouched film. Its lasting change compares the last site with the first, each emptied and relaxed. Two of the film's atoms count as bonded up to 0.33 Å over their covalent radii's sum, unless both are Si, Ge, B or P and they share two or more N, O or C neighbours. A bond is listed as broken or made only if their distance also changes by over 0.5 Å, and a metal's contacts with metals, Si or Ge aren't listed.", "this_charge's_mean_energy_over_the_stablest_at_mid-gap_eV": {"r²SCAN": 0.0, "HSE06": 0.0}, "mean_barrier_eV": {"r²SCAN": 2.74, "r²SCAN+rVV10": 2.75, "PBEsol": 2.51, "HSE06": 2.74, "DD-PBE0": 2.76}, "methods_spread_percent_of_r²SCAN's": 9, "methods_agree_on_the_cells'_order": true, "rates": {"about": "log₁₀ of the rate a second of such a move, from each method's mean barrier, with an assumed prefactor of 10¹³ a second, no field, and the film and the charge unchanged. An error of 0.2 eV is 1.5 powers of ten at 400 °C.", "100 °C": {"r²SCAN": -24.0, "r²SCAN+rVV10": -24.1, "PBEsol": -20.9, "HSE06": -24.0, "DD-PBE0": -24.3, "r²SCAN's_slowest_and_fastest_cells": [-29.5, -13.9]}, "400 °C": {"r²SCAN": -7.5, "r²SCAN+rVV10": -7.6, "PBEsol": -5.8, "HSE06": -7.5, "DD-PBE0": -7.7, "r²SCAN's_slowest_and_fastest_cells": [-10.6, -1.9]}}, "by_cell": {"cell 1": {"search": "4 paths that a learned potential proposed, 218 pulls and 28 bands met 35 sites and 21 converged saddles, in 5,879 force calls, until nothing was left to try.", "barrier_eV": {"r²SCAN": 3.04, "r²SCAN+rVV10": 3.04, "PBEsol": 2.85, "HSE06": 3.05, "DD-PBE0": 3.06, "RPA on r²SCAN's orbitals, at Γ only, with a screening cutoff of 400 eV": 3.09}, "r²SCAN": {"lowest_site": {"film's_bonds_changed": "none", "neighbours_Å": "O 2.22, O 2.25, O 2.36, O 2.40, O 2.42, O 2.55", "guest's_Bader_charge_e": 0.86, "cell's_moment_μB": 0, "film's_strain_energy_eV": 0.64, "atoms_within_3.6_Å_of_the_guest_xyz": "O 1.10 -1.84 -0.58; O -2.06 0.41 -0.81; O 1.72 1.38 0.82; O -0.89 -2.19 0.45; O -1.28 0.89 1.85; O -0.34 2.52 -0.25; Hf 1.07 -2.12 1.56; Hf -1.12 1.69 -2.01; O 0.89 1.54 -2.37; Hf 0.26 2.20 2.04; O 0.53 -0.56 2.97; O 2.94 -1.27 0.81; Hf 1.70 2.80 -0.89; Hf -3.26 0.16 0.99; Hf -2.57 -1.49 -1.82; O -1.39 -0.22 -3.29"}, "highest_top": {"distance_from_the_lowest_site_Å": 3.6, "film's_bonds_changed_since_then": {"broken": {"Hf–O": 4}, "made": {"Hf–O": 6}}, "neighbours_Å": "O 2.14, O 2.18, O 2.19, O 2.19, O 2.21, Hf 2.66, O 2.78", "guest's_Bader_charge_e": 0.84, "cell's_moment_μB": 0, "film's_strain_energy_eV": 3.4, "atoms_within_3.6_Å_of_the_guest_xyz": "O 1.87 -0.76 -0.71; O -2.09 -0.57 -0.26; O -0.12 0.68 2.07; O -0.09 1.36 -1.72; O 0.01 -1.96 1.02; Hf -1.59 -1.10 1.83; Hf 1.28 0.08 -2.42; O 2.20 1.64 0.47; O -0.45 -1.35 -2.69; Hf 1.12 2.76 -0.80; Hf 1.92 -2.47 0.75; O -2.64 0.71 1.79; Hf -1.45 2.36 1.93; O 2.93 -0.52 1.71; Hf 2.03 1.44 2.48; O -0.30 3.48 0.49; Hf -2.56 -1.50 -2.00"}, "hops": [{"top_eV": 2.81, "neighbours_at_the_top_Å": "O 2.09, O 2.10, O 2.25, O 2.35, O 2.42", "next_site_eV": 2.6, "neighbours_there_Å": "O 2.09, O 2.13, O 2.16, O 2.20, O 2.22", "guest_moves_Å": 3.0, "film's_largest_move_Å": 2.3, "lesser_sites_passed": 1}, {"top_eV": 3.04, "neighbours_at_the_top_Å": "O 2.14, O 2.18, O 2.19, O 2.19, O 2.21, Hf 2.66, O 2.78", "next_site_eV": 2.56, "neighbours_there_Å": "O 1.99, O 2.06, O 2.12, O 2.16, O 2.28, O 2.57", "guest_moves_Å": 1.7, "film's_largest_move_Å": 1.3}, {"top_eV": 2.81, "neighbours_at_the_top_Å": "O 1.95, O 2.05, O 2.11, O 2.16, O 2.18, O 2.24, Hf 2.65", "next_site_eV": 0.45, "neighbours_there_Å": "O 2.03, O 2.20, O 2.21, O 2.27, O 2.32, O 2.61, O 2.64, O 2.87", "guest_moves_Å": 2.9, "film's_largest_move_Å": 1.4, "lesser_sites_passed": 1}, {"top_eV": 2.49, "neighbours_at_the_top_Å": "O 2.00, O 2.03, O 2.25, O 2.42, Hf 2.61, Hf 2.63, O 2.80, O 2.90", "next_site_eV": 1.37, "neighbours_there_Å": "O 2.04, O 2.21, O 2.30, O 2.35, O 2.43, Hf 2.55, O 2.58, O 2.83, O 2.84", "guest_moves_Å": 4.2, "film's_largest_move_Å": 0.4}, {"top_eV": 1.69, "neighbours_at_the_top_Å": "O 2.01, O 2.06, O 2.11, Hf 2.67, O 2.67, O 2.68, O 2.80, O 2.85", "next_site_eV": 0.87, "neighbours_there_Å": "O 1.96, O 2.02, O 2.08, O 2.15, O 2.29, O 2.31", "guest_moves_Å": 4.7, "film's_largest_move_Å": 0.4, "lesser_sites_passed": 2}], "film's_bonds_changed_at_the_end": "none", "lasting_change_in_the_film_eV": 0.0}}, "cell 2": {"search": "5 paths that a learned potential proposed, 245 pulls and 26 bands met 91 sites and 36 converged saddles, in 11,588 force calls, of which the last 5,180 gained little or nothing.", "barrier_eV": {"r²SCAN": 3.15, "r²SCAN+rVV10": 3.17, "PBEsol": 2.97, "HSE06": 3.21, "DD-PBE0": 3.21}, "r²SCAN": {"lowest_site": {"film's_bonds_changed": {"broken": {"Hf–O": 26}, "made": {"Hf–O": 27}}, "neighbours_Å": "O 2.21, O 2.25, O 2.34, O 2.39, O 2.44, O 2.48, O 2.53, O 2.59", "guest's_Bader_charge_e": 0.86, "cell's_moment_μB": 0, "film's_strain_energy_eV": -0.01, "atoms_within_3.6_Å_of_the_guest_xyz": "O -1.58 -1.45 -0.49; O 2.07 -0.36 0.82; O 0.17 1.05 2.09; O -0.69 -1.32 1.87; O 0.85 -1.76 -1.45; O 1.38 1.24 -1.65; O -0.79 0.20 -2.40; O -2.29 1.03 0.67; Hf -2.61 0.05 -1.30; Hf 2.80 1.17 -0.29; Hf 1.01 -0.77 2.82; O 0.14 3.16 0.13; Hf -1.73 0.36 2.63; Hf 2.40 -2.15 -0.27; Hf 1.56 -0.54 -2.94; Hf -0.13 2.25 -2.58; O -1.98 2.28 -1.63; Hf -1.07 -2.57 -2.14; Hf -1.83 3.02 0.42; O 1.79 -2.60 1.73; O 2.42 2.33 1.30"}, "highest_top": {"distance_from_the_lowest_site_Å": 2.7, "film's_bonds_changed_since_then": {"broken": {"Hf–O": 7}, "made": {"Hf–O": 6}}, "neighbours_Å": "O 1.99, O 2.05, O 2.22, O 2.24, Hf 2.61, O 2.77, O 2.86", "guest's_Bader_charge_e": 0.84, "cell's_moment_μB": 0, "film's_strain_energy_eV": 1.02, "atoms_within_3.6_Å_of_the_guest_xyz": "O -0.93 1.24 1.24; O 0.82 -1.10 -1.53; O 1.54 -0.22 1.58; O -0.58 1.43 -1.63; Hf 2.16 -1.46 -0.04; Hf -0.99 -0.45 -2.48; O -2.56 -0.31 -1.02; O -0.58 -1.53 2.35; Hf -0.07 0.36 2.84; Hf -0.80 2.87 -0.05; O 2.77 1.01 -0.47; Hf -2.80 0.45 0.99; O -1.25 -2.49 -1.78; O 1.31 -2.86 1.16; O 0.99 3.14 0.85"}, "hops": [{"top_eV": 3.15, "neighbours_at_the_top_Å": "O 1.99, O 2.05, O 2.22, O 2.24, Hf 2.61, O 2.77, O 2.86", "next_site_eV": 1.86, "neighbours_there_Å": "O 2.12, O 2.14, O 2.17, O 2.21, O 2.28, O 2.38, Hf 2.70", "guest_moves_Å": 3.9, "film's_largest_move_Å": 1.6, "lesser_sites_passed": 2}, {"top_eV": 2.19, "top_is": "the highest point of a pull or a band, as no saddle converged", "neighbours_at_the_top_Å": "O 2.09, O 2.12, O 2.15, O 2.24, O 2.39, Hf 2.73, O 2.79", "next_site_eV": 1.91, "neighbours_there_Å": "O 2.11, O 2.14, O 2.20, O 2.22, O 2.46, O 2.59, Hf 2.70, O 2.88", "guest_moves_Å": 0.4, "film's_largest_move_Å": 1.6}, {"top_eV": 2.12, "neighbours_at_the_top_Å": "O 2.14, O 2.15, O 2.19, O 2.25, O 2.42, O 2.67, Hf 2.72, O 2.88", "next_site_eV": 1.88, "neighbours_there_Å": "O 2.15, O 2.22, O 2.22, O 2.31, O 2.33, O 2.38, Hf 2.67, O 2.78, Hf 2.80", "guest_moves_Å": 0.3, "film's_largest_move_Å": 1.4, "lesser_sites_passed": 1}, {"top_eV": 2.37, "neighbours_at_the_top_Å": "O 2.02, O 2.17, O 2.27, Hf 2.58, O 2.67, O 2.76, O 2.76", "next_site_eV": 0.75, "neighbours_there_Å": "O 2.08, O 2.13, O 2.15, O 2.26, O 2.27, O 2.62, Hf 2.80", "guest_moves_Å": 3.2, "film's_largest_move_Å": 0.3, "lesser_sites_passed": 1}, {"top_eV": 1.26, "neighbours_at_the_top_Å": "O 2.12, O 2.15, O 2.33, O 2.36, Hf 2.71, O 2.79, O 2.79", "next_site_eV": 1.03, "neighbours_there_Å": "O 2.15, O 2.28, O 2.29, O 2.49, O 2.51, O 2.56, O 2.75, Hf 2.76, O 2.77", "guest_moves_Å": 2.4, "film's_largest_move_Å": 0.2}, {"top_eV": 2.55, "neighbours_at_the_top_Å": "O 2.12, O 2.14, O 2.14, O 2.26, Hf 2.51, O 2.54, Hf 2.62, O 2.76, O 2.82", "next_site_eV": 0.75, "neighbours_there_Å": "O 2.10, O 2.25, O 2.28, O 2.32, O 2.47, O 2.50, O 2.53, O 2.76", "guest_moves_Å": 4.2, "film's_largest_move_Å": 1.2, "lesser_sites_passed": 1}], "film's_bonds_changed_at_the_end": "none", "lasting_change_in_the_film_eV": 0.0}}, "cell 3": {"search": "4 paths that a learned potential proposed, 481 pulls and 23 bands met 81 sites and 35 converged saddles, in 13,133 force calls, of which the last 3,553 gained little or nothing.", "barrier_eV": {"r²SCAN": 2.76, "r²SCAN+rVV10": 2.78, "PBEsol": 2.49, "HSE06": 2.72, "DD-PBE0": 2.76}, "r²SCAN": {"lowest_site": {"film's_bonds_changed": "none", "neighbours_Å": "O 2.25, O 2.39, O 2.45, O 2.49", "guest's_Bader_charge_e": 0.89, "cell's_moment_μB": 0, "film's_strain_energy_eV": 0.47, "atoms_within_3.6_Å_of_the_guest_xyz": "O 0.75 -2.01 0.68; O 0.60 0.92 -2.12; O -1.75 -0.97 1.41; O -1.90 -0.45 -1.55; O 1.14 0.94 2.61; O 0.44 2.95 0.56; O -1.39 1.49 2.34; O 2.52 1.89 -0.34; Hf 0.93 2.71 -1.47; Hf -0.05 -1.97 2.67; Hf -3.08 -1.52 0.01; Hf -2.71 1.50 -1.57; O -1.87 -2.90 -0.92; Hf 2.22 2.30 1.62; O -1.16 2.85 -1.86"}, "highest_top": {"distance_from_the_lowest_site_Å": 6.1, "film's_bonds_changed_since_then": {"broken": {"Hf–O": 6}, "made": {"Hf–O": 5}}, "neighbours_Å": "O 2.06, O 2.10, O 2.20, O 2.66, O 2.87, O 2.91", "guest's_Bader_charge_e": 0.86, "cell's_moment_μB": 0, "film's_strain_energy_eV": 2.23, "atoms_within_3.6_Å_of_the_guest_xyz": "O 0.77 -1.62 -1.02; O -0.13 -1.11 1.77; O -0.46 2.14 -0.20; O 0.80 0.65 -2.45; O 1.74 2.03 1.04; O -2.21 -1.81 -0.56; Hf -1.15 1.41 -2.28; Hf -0.74 2.17 1.82; O -2.62 1.19 -0.80; O -1.42 -0.58 -2.69; Hf -0.77 -2.36 -1.97; O 3.11 0.36 -0.60; Hf 2.28 -0.85 -2.06; Hf 3.07 0.43 1.45; Hf -0.62 -3.00 1.56; O 0.16 1.18 3.27"}, "hops": [{"top_eV": 0.37, "neighbours_at_the_top_Å": "O 2.17, O 2.20, O 2.45, O 2.47", "next_site_eV": 0.06, "neighbours_there_Å": "O 2.18, O 2.22, O 2.43, O 2.47", "guest_moves_Å": 1.2, "film's_largest_move_Å": 1.3, "lesser_sites_passed": 2}, {"top_eV": 2.76, "neighbours_at_the_top_Å": "O 2.06, O 2.10, O 2.20, O 2.66, O 2.87, O 2.91", "next_site_eV": 1.94, "neighbours_there_Å": "O 2.10, O 2.23, O 2.25, O 2.25, O 2.40, O 2.58, Hf 2.72, O 2.87", "guest_moves_Å": 5.8, "film's_largest_move_Å": 0.4, "lesser_sites_passed": 1}, {"top_eV": 2.53, "neighbours_at_the_top_Å": "O 1.99, O 2.11, O 2.21, O 2.51, Hf 2.55, O 2.59, O 2.84, O 2.90", "next_site_eV": 1.02, "neighbours_there_Å": "O 2.20, O 2.20, O 2.26, O 2.38, O 2.38, O 2.75", "guest_moves_Å": 4.9, "film's_largest_move_Å": 1.4, "lesser_sites_passed": 3}, {"top_eV": 2.27, "neighbours_at_the_top_Å": "O 2.23, O 2.23, O 2.24, O 2.41, O 2.42, O 2.63, Hf 2.89", "next_site_eV": 1.99, "neighbours_there_Å": "O 2.22, O 2.28, O 2.29, O 2.42, O 2.49, O 2.62, Hf 2.91", "guest_moves_Å": 0.2, "film's_largest_move_Å": 1.1}, {"top_eV": 2.18, "neighbours_at_the_top_Å": "O 2.19, O 2.31, O 2.32, O 2.46, O 2.54, O 2.73, Hf 2.96", "next_site_eV": 1.65, "neighbours_there_Å": "O 2.21, O 2.35, O 2.44, O 2.51, O 2.61, Hf 3.04", "guest_moves_Å": 0.1, "film's_largest_move_Å": 1.0}, {"top_eV": 2.68, "neighbours_at_the_top_Å": "O 1.95, O 2.08, O 2.31, O 2.63", "next_site_eV": 1.74, "neighbours_there_Å": "O 2.02, O 2.10, O 2.27, O 2.30, O 2.33, O 2.38", "guest_moves_Å": 3.1, "film's_largest_move_Å": 0.3}], "film's_bonds_changed_at_the_end": {"broken": {"Hf–O": 4}, "made": {"Hf–O": 4}}, "lasting_change_in_the_film_eV": 1.44}}, "cell 4": {"search": "4 paths that a learned potential proposed, 245 pulls and 8 bands met 67 sites and 31 converged saddles, in 7,134 force calls, of which the last 3,684 gained little or nothing.", "barrier_eV": {"r²SCAN": 1.99, "r²SCAN+rVV10": 2.01, "PBEsol": 1.75, "HSE06": 1.99, "DD-PBE0": 2.0}, "r²SCAN": {"lowest_site": {"film's_bonds_changed": "none", "neighbours_Å": "O 2.20, O 2.40, O 2.48, O 2.56, O 2.56, O 2.57, O 2.88, Hf 3.03", "guest's_Bader_charge_e": 0.87, "cell's_moment_μB": 0, "film's_strain_energy_eV": 0.6, "atoms_within_3.6_Å_of_the_guest_xyz": "O 0.14 0.11 -2.20; O 0.03 0.99 2.19; O -2.03 -1.12 0.88; O -0.40 2.51 -0.28; O 2.46 -0.39 -0.62; O 0.15 -2.53 -0.42; O 0.34 -1.61 2.37; Hf 1.88 -2.25 0.75; Hf 0.56 2.74 1.46; O -2.78 0.39 -1.43; Hf -1.61 -0.24 2.73; Hf -1.66 -0.63 -2.75; O 2.65 -0.63 1.89; Hf -0.04 2.33 -2.46; O 1.94 2.09 -1.88; Hf -1.70 -3.00 0.17; Hf 2.22 0.08 -2.65; O 2.49 2.31 1.00"}, "highest_top": {"distance_from_the_lowest_site_Å": 7.9, "film's_bonds_changed_since_then": {"broken": {"Hf–O": 6}, "made": {"Hf–O": 6}}, "neighbours_Å": "O 2.06, O 2.14, O 2.15, O 2.27, O 2.89", "guest's_Bader_charge_e": 0.85, "cell's_moment_μB": 0, "film's_strain_energy_eV": 1.84, "atoms_within_3.6_Å_of_the_guest_xyz": "O 0.76 -1.30 1.41; O 0.82 0.96 -1.74; O -1.96 0.10 -0.90; O 1.53 1.38 0.94; Hf -1.10 1.84 -1.92; O -1.63 0.74 2.27; Hf -0.31 -3.00 0.62; Hf 2.49 -0.13 1.85; O -1.68 -1.97 1.74; O -1.32 -2.56 -1.20; Hf 1.89 2.44 -0.62; Hf -2.98 0.88 0.69; Hf -0.48 -0.81 3.06; O -2.10 2.58 -0.14"}, "hops": [{"top_eV": 1.05, "neighbours_at_the_top_Å": "O 2.10, O 2.15, O 2.34, O 2.44, O 2.57, O 2.72", "next_site_eV": 0.74, "neighbours_there_Å": "O 2.22, O 2.23, O 2.26, O 2.39, O 2.40, O 2.58", "guest_moves_Å": 3.7, "film's_largest_move_Å": 0.9, "lesser_sites_passed": 2}, {"top_eV": 1.84, "neighbours_at_the_top_Å": "O 2.20, O 2.25, O 2.26, O 2.47, O 2.49, O 2.63", "next_site_eV": 0.75, "neighbours_there_Å": "O 2.28, O 2.30, O 2.34, O 2.39, O 2.45, O 2.49", "guest_moves_Å": 0.3, "film's_largest_move_Å": 1.7, "lesser_sites_passed": 1}, {"top_eV": 1.99, "neighbours_at_the_top_Å": "O 2.06, O 2.14, O 2.15, O 2.27, O 2.89", "next_site_eV": 0.85, "neighbours_there_Å": "O 2.10, O 2.22, O 2.23, O 2.25, O 2.40, O 2.79, O 2.79", "guest_moves_Å": 7.1, "film's_largest_move_Å": 1.0, "lesser_sites_passed": 4}], "film's_bonds_changed_at_the_end": {"broken": {"Hf–O": 8}, "made": {"Hf–O": 8}}, "lasting_change_in_the_film_eV": 1.04}}}, "doubts": ["Some of these results are doubtful; see the notes after them."], "notes_on_the_results": {"doubts": ["In cell 3 the guest leaves the film damaged, so a lower way probably exists, which may be a collective one.", "In cell 4 the guest leaves the film damaged, so a lower way probably exists, which may be a collective one."]}, "run_times": ["further relaxations at one charge, in r²SCAN at the searches' cutoff, in our DFT code, 4 runs (109 atoms): 51 to 71 s each on one H100.", "a stretch of the search for hops, in r²SCAN at the searches' cutoff, in our DFT code, 8 runs (109 atoms): 332 to 1,238 s each on one H100.", "searches for saddles and their ends with a learned potential, and not DFT, 8 runs (109 atoms): 377 to 719 s each on one shared H100.", "saddles from proposed paths, in r²SCAN at the searches' cutoff, in our DFT code, 4 runs (109 atoms): 49 to 122 s each on one H100.", "bands that could complete a lower chain, in r²SCAN at the searches' cutoff, in our DFT code, 2 runs (109 atoms): 57 s each on one H100.", "single points in r²SCAN, with the search for lower states, in our DFT code, 14 runs (108 to 109 atoms): 177 to 670 s each on 8 vCPUs (AMD EPYC 9755).", "single points in r²SCAN, then r²SCAN+rVV10, then PBEsol, with the search for lower states, in our DFT code, 10 runs (109 atoms): 158 to 309 s each on 8 vCPUs (AMD EPYC 9755).", "single points in HSE06, then DD-PBE0, with the search for lower states, in our DFT code, 10 runs (109 atoms): 17 to 27 s each on one H100.", "relaxations of the film with the guest taken out, in r²SCAN at the searches' cutoff, in our DFT code, 4 runs (108 atoms): 191 to 490 s each on 4 vCPUs (AMD EPYC 9755).", "single point with r²SCAN, then the RPA, in our DFT code, 2 runs (109 atoms): 38 to 39 s each on one H100."]}